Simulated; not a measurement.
{"formula": "ZrTiIn2", "space_group": "P4/mmm", "property": "magnetic moments under pressure", "method": {"name": "r²SCAN, from cells of slightly less and more volume with the shape and atoms relaxed, at 0 K", "program": "dft", "known_error": "In our tests of r²SCAN on three strongly magnetic metals, the net moment's fall with pressure was within 12% of the measured one in two of them, but three times too small in YFe₂, and in 29 crystals whose d ln m/d ln V was 1 or more, another meta-GGA found no magnetic order in half, and typically differed by a factor of two in the rest."}, "notes": ["The remaining notes are on the crystal's structure and ground state.", "r²SCAN can give a metal moments that are too large, or that the real one lacks, and can choose the wrong order."], "caution": "The crystal's structure or ground state is in some doubt; see the notes after the results.", "values": {"log_moment_slope_with_log_volume": 1.83, "hydrostatic_bulk_modulus_GPa": 96.9}, "structure": {"cell": {"a": 4.329, "c": 4.41}, "sites": [["Zr", "1a", 0, 0, 0], ["Ti", "1c", 0.5, 0.5, 0], ["In", "2e", 0, 0.5, 0.5]], "relaxed_in": "r²SCAN", "starting_structure": "a calculated one from the Alexandria database"}, "ground_state": {"method": "r²SCAN", "program": "dft", "energy_above_hull_meV_per_atom": 0, "magnetic_order": "antiferromagnetic"}, "notes_on_the_results": {"notes": ["With 2% less and more volume (steps of 0.02 in ln V), and the shape and atoms relaxed, in the same magnetic order, the pressure changes by +2.02 and −1.85 GPa, which is a bulk modulus of 96.9 GPa. Each 1% of volume changes a by 0.34% and c by 0.31%.", "The integral of the spin density's size, which is 0.37 μB per atom, changes by −3.71% when squeezed and by +3.62% when stretched, so d ln m/d ln V is 1.83.", "The remaining notes are on the crystal's structure and ground state.", "In its magnetic order, a distortion strains the crystal by up to 0.2%, which is averaged out in the structure that is given."]}, "run_times": {"this_property": ["r²SCAN relaxation in a fixed cell, 6 runs (8 atoms, 512 k-points, spin-polarised, 1 step): 10 to 23 s each on 16 vCPUs, summing to 94 s."]}}